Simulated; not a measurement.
{"material": "amorphous SiO₂/largely crystalline HfO₂ with an oxide layer of 75% Tm and 25% C", "family": "dipole layers between amorphous silica and largely crystalline hafnia", "design": {"dopant": "Tm", "codopant": "C", "share": 25}, "added_cations_1e14_per_cm2": {"C": 1.81, "Tm": 5.44}, "method": "Learned potentials made this structure. NEP89 quenched the two films, and PET-MAD relaxed them, and then, with every mass set to 25 u, melted the middle of the stack at 5000 K, held it at 3200 K for 4.5 ps, cooled it to 1400 K in 9 ps and then to 100 K, and relaxed it. r²SCAN in our DFT code at 500 eV (PAW, Γ point, dipole correction) then relaxed it for up to 12 steps, towards 0.12 eV/Å. Atoms tagged 0 stayed where the potentials put them, and those tagged 2 moved as one body. The undoped stacks' and crystalline oxides' values were calculated beforehand in our DFT code, with the same PAW files. A threshold shift is the vacuum step of a blank, which is the same stack with a layer of HfO₂, less this stack's. The learned potential is poor for open 4f shells, so it melted Lu in place of Tm, and only the DFT relaxation tells the two apart. There Tm is trivalent, with its 4f electrons held in the core, so their levels are left out of the gap. In trials with C alone, no chain of bonds joined the silica to the hafnia in 12 of 16 cells. The shift of such a cell is that of two separate faces with the oxide between them, and not of a bonded gate stack. About half of the carbon was free CO₂.", "check_against_measurements": "This method missed its check: for six elements, differences between mean shifts were 0.32 V off, where 0.25 was allowed and predicting no change gives 0.44. That supports a large change's direction, and not its size. The other quantities are unchecked. No measured shift was compared for C. No measured shift was compared for Tm.", "limits": "There is no silicon channel, gate metal or fixed charge, and the layer was put at the interface by hand. The potentials have no explicit long-range electrostatics. PET-MAD's energies favour large dipoles more than r²SCAN's do, so it probably exaggerates differences between layers. The slab's free faces can set its gap. The melt's height is fixed by an assumed volume for each oxide, which the added thickness mostly repeats.", "note": "This is one small glass. Its step scatters from glass to glass by 0.6 to 1.2 V, depending on the layer, so only the mean of many is a prediction. A state's shares are as our DFT code divides it among the atoms, and another division would give other shares.", "caution": "Some of these results are doubtful; see the notes after them.", "zero_of_the_shifts": "The blank only adds HfO₂ to HfO₂, which should shift nothing, yet its vacuum step lies 0.26 ± 0.05 V from that of the stack with no layer, for an unknown cause. So the zero of these shifts is unsure by about that much, and those from the blank were mostly more negative than the measured ones.", "threshold_shift_of_all_cells_V": {"mean": -0.318, "standard_error": 0.092, "cells": 124, "mean_from_the_stack_with_no_layer": -0.047}, "r2SCAN": {"vacuum_step_hafnia_less_silica_eV": 0.068, "slab_gap_eV": 3.516, "highest_filled_state_shares": {"Si": 0.0, "O": 0.93, "Hf": 0.02, "Tm": 0.05, "C": 0.0}, "lowest_empty_state_shares": {"Si": 0.0, "O": 0.52, "Hf": 0.47, "Tm": 0.0, "C": 0.0}, "threshold_shift_V": -1.228, "largest_force_left_eV_per_angstrom": 0.111, "dopants": {"C": {"effective_coordination_number": 2.49, "oxygen_bond_angstrom": 1.221, "share_of_its_oxygens_on_Si": 0.0, "share_of_its_oxygens_on_Hf": 0.4}, "Tm": {"effective_coordination_number": 5.37, "oxygen_bond_angstrom": 2.22, "share_of_its_oxygens_on_Si": 0.24, "share_of_its_oxygens_on_Hf": 0.72}}, "Si_O_Si_bridges": 46, "oxygens_on_one_Si": 4, "O_O_bonds": 0}, "structure_from_the_learned_potentials": {"cell_angstrom": [10.5, 10.5, 30.0], "elements": "Si Si O O Si O Si O Si Si O O O O O O Si O O Si O O Si O O O O O Si O O O O Si O O Si Si O O Si O Si Si O O Si Si O O O O O O Si O O O O O O O Si O O Si O Si Si O O Si O O O O O O Hf O Hf O O O Hf O O O O O O O Hf O O Hf O O O Hf O Hf Hf Hf Hf O Hf O Hf Hf O Hf O O O O O Hf O O Hf Hf O O Hf Hf O O O O O O O O O Hf Hf O O O Hf O Hf Hf Tm O Tm O C Tm C O O O O Tm O O O O Tm O Tm O O", "tags": "010100001110000111011110010011111110011000011100010101100011100111101110222111122111211111221222111121221221211221212112212121111211122211211112111111111111111111111", "positions_angstrom": [[4.026, 0.804, 6.288], [8.245, 3.773, 11.921], [7.85, 9.579, 5.442], [7.698, 6.586, 10.028], [6.425, 9.243, 6.199], [7.815, 1.216, 8.655], [9.622, 6.257, 6.117], [5.628, 2.714, 8.935], [4.796, 7.868, 11.124], [2.792, 2.443, 10.842], [1.44, 5.467, 11.794], [0.784, 2.546, 5.597], [5.471, 4.987, 5.648], [0.204, 5.222, 5.416], [9.85, 6.064, 7.735], [5.406, 7.771, 9.615], [6.943, 2.129, 9.737], [1.888, 9.855, 9.619], [6.724, 6.075, 7.709], [6.318, 6.466, 9.194], [10.473, 4.398, 9.899], [3.62, 3.742, 10.384], [0.574, 4.167, 11.404], [9.876, 7.841, 5.77], [8.093, 5.905, 5.607], [4.474, 9.314, 11.757], [2.8, 4.302, 5.536], [1.184, 4.244, 7.609], [7.566, 6.764, 11.616], [6.349, 1.402, 11.067], [1.654, 6.229, 9.234], [2.182, 1.935, 9.445], [7.651, 2.689, 12.943], [4.699, 4.005, 9.218], [5.54, 5.218, 9.855], [3.598, 0.368, 7.821], [8.024, 10.09, 8.565], [1.926, 6.626, 10.785], [5.984, 7.135, 12.074], [4.524, 2.376, 6.132], [1.084, 0.961, 5.9], [5.212, 10.276, 5.815], [9.383, 9.387, 6.011], [8.667, 9.46, 11.538], [9.779, 3.948, 12.303], [3.628, 1.29, 11.6], [1.238, 4.073, 5.997], [2.177, 0.593, 8.61], [4.113, 4.438, 7.788], [5.203, 3.343, 12.657], [6.049, 7.687, 5.801], [3.461, 6.966, 11.152], [2.629, 0.649, 5.419], [7.937, 9.489, 10.068], [6.153, 2.044, 12.581], [6.734, 9.429, 7.801], [9.28, 9.691, 7.617], [1.032, 0.646, 7.488], [7.873, 3.343, 10.387], [1.513, 2.893, 11.701], [0.959, 7.866, 11.068], [10.432, 10.447, 5.318], [4.257, 4.004, 6.231], [8.076, 10.223, 12.759], [7.596, 5.275, 12.324], [1.082, 9.455, 10.962], [10.121, 10.052, 11.102], [0.467, 5.274, 8.629], [3.45, 10.405, 12.425], [8.652, 7.849, 12.035], [1.912, 9.932, 12.254], [6.55, 6.152, 6.114], [5.504, 9.922, 23.87], [7.97, 8.502, 22.527], [2.954, 10.045, 23.983], [6.817, 0.007, 20.304], [1.204, 8.734, 17.34], [0.087, 1.248, 21.836], [6.636, 6.682, 16.747], [10.477, 10.073, 24.026], [9.806, 1.499, 23.673], [9.291, 9.272, 19.216], [0.264, 8.311, 22.024], [2.818, 4.776, 18.074], [9.573, 4.836, 23.54], [5.9, 0.973, 13.737], [8.434, 7.213, 16.378], [1.939, 6.282, 20.111], [0.957, 0.879, 18.226], [7.068, 6.757, 20.484], [3.066, 6.703, 23.911], [7.994, 4.651, 22.356], [2.702, 10.097, 18.573], [0.569, 3.162, 23.82], [8.439, 6.528, 24.001], [6.726, 10.107, 22.3], [8.946, 1.425, 18.705], [6.432, 5.01, 15.377], [5.415, 5.124, 21.876], [6.502, 3.303, 16.718], [5.534, 1.446, 22.064], [9.727, 8.312, 17.522], [4.209, 8.385, 23.421], [1.899, 3.158, 22.294], [5.267, 8.106, 19.694], [2.722, 8.412, 22.007], [1.61, 10.108, 22.377], [4.45, 10.038, 19.669], [4.261, 1.199, 23.674], [5.208, 1.428, 19.869], [8.007, 2.353, 15.95], [9.631, 8.178, 23.578], [0.379, 6.588, 23.882], [1.546, 10.077, 20.316], [2.799, 4.95, 22.066], [6.641, 5.022, 17.896], [5.786, 1.889, 24.682], [3.46, 4.819, 20.026], [6.434, 10.384, 16.125], [8.656, 3.108, 24.382], [6.935, 6.477, 22.483], [6.666, 4.876, 19.93], [8.045, 1.018, 22.952], [0.245, 4.913, 21.889], [4.328, 5.086, 23.575], [2.052, 6.828, 18.045], [0.063, 6.518, 18.245], [5.417, 8.428, 21.741], [10.218, 0.845, 14.881], [3.485, 3.163, 23.744], [0.28, 3.534, 17.913], [4.797, 6.162, 19.444], [8.999, 9.984, 16.645], [5.557, 6.915, 23.857], [2.739, 1.294, 22.152], [1.692, 6.612, 22.312], [2.132, 2.82, 17.842], [3.358, 10.336, 16.638], [6.017, 4.441, 24.362], [4.838, 2.607, 15.973], [4.798, 0.699, 15.51], [4.883, 7.275, 15.784], [10.222, 0.435, 19.792], [6.846, 2.956, 23.442], [9.937, 1.899, 16.8], [0.353, 8.081, 14.613], [8.123, 0.443, 14.725], [8.446, 4.21, 19.756], [3.796, 6.701, 15.357], [5.547, 5.158, 13.514], [0.132, 6.937, 14.526], [10.412, 5.81, 14.462], [3.788, 6.139, 14.209], [1.776, 2.061, 16.08], [3.445, 1.596, 18.8], [1.572, 0.067, 15.325], [5.046, 3.483, 20.014], [1.852, 3.385, 20.224], [3.425, 0.081, 14.027], [2.738, 6.72, 16.056], [10.419, 4.77, 19.601], [6.275, 1.856, 18.246], [7.434, 10.434, 18.118], [3.395, 8.137, 18.681], [6.493, 8.238, 18.129]]}, "structure_after_r2SCAN": {"cell_angstrom": [10.5, 10.5, 30.0], "elements": "Si Si O O Si O Si O Si Si O O O O O O Si O O Si O O Si O O O O O Si O O O O Si O O Si Si O O Si O Si Si O O Si Si O O O O O O Si O O O O O O O Si O O Si O Si Si O O Si O O O O O O Hf O Hf O O O Hf O O O O O O O Hf O O Hf O O O Hf O Hf Hf Hf Hf O Hf O Hf Hf O Hf O O O O O Hf O O Hf Hf O O Hf Hf O O O O O O O O O Hf Hf O O O Hf O Hf Hf Tm O Tm O C Tm C O O O O Tm O O O O Tm O Tm O O", "tags": "010100001110000111011110010011111110011000011100010101100011100111101110222111122111211111221222111121221221211221212112212121111211122211211112111111111111111111111", "positions_angstrom": [[4.026, 0.804, 6.288], [8.242, 3.797, 11.913], [7.85, 9.579, 5.442], [7.707, 6.588, 10.025], [6.425, 9.243, 6.199], [7.815, 1.216, 8.655], [9.622, 6.257, 6.117], [5.628, 2.714, 8.935], [4.806, 7.901, 11.118], [2.787, 2.45, 10.85], [1.482, 5.454, 11.77], [0.784, 2.546, 5.597], [5.471, 4.987, 5.648], [0.204, 5.222, 5.416], [9.85, 6.064, 7.735], [5.423, 7.792, 9.606], [6.959, 2.147, 9.716], [1.89, 9.815, 9.564], [6.724, 6.075, 7.709], [6.324, 6.476, 9.198], [10.486, 4.395, 9.898], [3.582, 3.752, 10.343], [0.581, 4.172, 11.411], [9.876, 7.841, 5.77], [8.093, 5.905, 5.607], [4.474, 9.333, 11.769], [2.8, 4.302, 5.536], [1.184, 4.244, 7.609], [7.578, 6.784, 11.615], [6.38, 1.382, 11.013], [1.637, 6.253, 9.226], [2.161, 1.914, 9.467], [7.659, 2.673, 12.905], [4.702, 4.008, 9.221], [5.537, 5.228, 9.845], [3.598, 0.368, 7.821], [8.024, 10.09, 8.565], [1.948, 6.633, 10.779], [6.0, 7.169, 12.054], [4.524, 2.376, 6.132], [1.084, 0.961, 5.9], [5.212, 10.276, 5.815], [9.383, 9.387, 6.011], [8.684, 9.481, 11.53], [9.774, 3.992, 12.302], [3.673, 1.335, 11.598], [1.238, 4.073, 5.997], [2.177, 0.593, 8.61], [4.113, 4.438, 7.788], [5.266, 3.43, 12.493], [6.049, 7.687, 5.801], [3.488, 6.972, 11.114], [2.629, 0.649, 5.419], [7.938, 9.487, 10.062], [6.139, 2.087, 12.482], [6.734, 9.429, 7.801], [9.28, 9.691, 7.617], [1.032, 0.646, 7.488], [7.877, 3.367, 10.371], [1.506, 2.888, 11.71], [0.998, 7.875, 11.112], [10.432, 10.447, 5.318], [4.257, 4.004, 6.231], [8.132, 10.275, 12.747], [7.594, 5.294, 12.31], [1.106, 9.462, 10.936], [10.134, 10.042, 11.044], [0.467, 5.274, 8.629], [3.469, 10.451, 12.44], [8.663, 7.872, 12.029], [1.937, 10.018, 12.182], [6.55, 6.152, 6.114], [5.533, 10.352, 23.773], [7.998, 8.932, 22.431], [2.983, 10.475, 23.886], [6.874, 0.458, 20.208], [1.2, 9.109, 17.143], [0.111, 1.688, 21.731], [6.68, 7.032, 16.656], [10.506, 10.503, 23.93], [9.834, 1.929, 23.577], [9.345, 9.688, 19.132], [0.289, 8.73, 21.93], [2.889, 5.188, 17.961], [9.602, 5.266, 23.444], [5.822, 1.016, 13.602], [8.485, 7.528, 16.307], [1.995, 6.689, 19.999], [1.01, 1.258, 18.099], [7.116, 7.162, 20.377], [3.094, 7.133, 23.814], [8.023, 5.081, 22.26], [2.771, 10.523, 18.548], [0.598, 3.592, 23.723], [8.467, 6.958, 23.904], [6.754, 10.537, 22.204], [8.998, 1.818, 18.553], [6.502, 5.363, 15.294], [5.438, 5.561, 21.777], [6.562, 3.647, 16.612], [5.562, 1.876, 21.968], [9.742, 8.669, 17.456], [4.238, 8.815, 23.325], [1.928, 3.588, 22.198], [5.31, 8.496, 19.591], [2.75, 8.842, 21.911], [1.639, 10.538, 22.28], [4.514, 10.449, 19.599], [4.29, 1.629, 23.577], [5.259, 1.853, 19.786], [8.053, 2.714, 15.824], [9.66, 8.608, 23.482], [0.407, 7.018, 23.786], [1.567, 10.496, 20.227], [2.828, 5.38, 21.97], [6.69, 5.381, 17.809], [5.815, 2.319, 24.585], [3.512, 5.226, 19.938], [6.448, 10.779, 16.061], [8.685, 3.538, 24.286], [6.964, 6.907, 22.387], [6.742, 5.272, 19.844], [8.073, 1.448, 22.856], [0.281, 5.34, 21.794], [4.357, 5.516, 23.479], [2.105, 7.227, 17.931], [0.126, 6.914, 18.164], [5.454, 8.843, 21.638], [10.27, 1.174, 14.806], [3.514, 3.593, 23.648], [0.354, 3.945, 17.79], [4.834, 6.57, 19.333], [9.01, 10.304, 16.536], [5.586, 7.345, 23.761], [2.768, 1.724, 22.056], [1.721, 7.042, 22.216], [2.192, 3.219, 17.712], [3.407, 10.738, 16.622], [6.046, 4.871, 24.265], [4.964, 2.981, 15.687], [4.804, 1.014, 15.416], [4.912, 7.63, 15.714], [10.26, 0.863, 19.676], [6.875, 3.386, 23.346], [10.007, 2.316, 16.668], [0.462, 8.581, 14.328], [8.186, 0.73, 14.642], [8.517, 4.598, 19.668], [3.839, 7.06, 15.262], [5.508, 5.231, 13.501], [0.236, 7.434, 14.264], [10.507, 6.308, 14.2], [3.862, 6.442, 14.14], [1.849, 2.417, 15.982], [3.491, 2.022, 18.744], [1.559, 0.269, 15.391], [5.112, 3.897, 19.937], [1.891, 3.81, 20.122], [3.407, 0.146, 14.034], [2.753, 7.133, 15.917], [10.509, 5.163, 19.51], [6.294, 2.251, 18.13], [7.47, 10.82, 18.03], [3.419, 8.555, 18.585], [6.546, 8.613, 18.031]]}, "notes_on_the_results": {"known_limit": "Where our DFT code holds a lanthanide's 4f shell in the core, it uses pslibrary's PAW files with an added f projector. That projector was set by agreement with VASP, so a repeat in VASP isn't wholly independent. "}, "run_times": ["melt and quench of 2 cells with the learned potential PET-MAD, 64 runs (165 atoms): 2,733 to 6,020 s each on 4 vCPUs (AMD EPYC).", "r²SCAN relaxation in our DFT code, 126 runs (165 atoms): 150 to 1,183 s each on 16 vCPUs (AMD EPYC, Intel Xeon).", "HSE06 single point in our DFT code, 4 runs (165 atoms): 540 to 1,807 s each on 16 vCPUs (AMD EPYC, Intel Xeon)."]}